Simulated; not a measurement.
{"formula": "LaCo2In9", "space_group": "P6/mmm", "property": "relaxed structure and formation energy", "method": {"name": "r²SCAN", "program": "dft", "known_error": "On magnetic metals in our tests, it missed measured formation enthalpies by 0.08 eV per atom and volumes by 2% on average. Its competing phases and elements may have used any of our builds. Put on one zero, their energies agreed within 0.13 meV per atom in nine of ten, but about one magnetic run in fifty ended in another state."}, "notes": ["A learned potential took the relaxation's first steps, and DFT finished it. No distortion of lower symmetry was looked for, except any that an order of spins or orbitals brings, so the crystal may be unstable against one.", "The hull is built from a list of measured and predicted phases of these elements, in the same method. Most of those were relaxed by a learned potential and then loosely by DFT, which in a few left the potential's cell as it was.", "In our tests the cohesive energies of 22 transition metals missed by 0.4 eV per atom on average, and a compound carries its elements' errors in proportion.", "The states at the Fermi level are averaged over about 0.1 eV.", "A label such as In1 counts that element's sites, in the structure's order.", "The formation energy is relative to double hcp La, ferromagnetic fcc Co (lower in r²SCAN than its usual form) and tetragonal In.", "Our list of phases has no other structure of this formula, so none was compared.", "r²SCAN puts the magnetic metals Cr, Fe and Co too low in energy beside many of their compounds, so one that has been made can seem unstable, most of all where that element is among its competing phases. In our tests, the formation energies of CoSb, Co₂P, Zr₂Co, HfCo₂, FeGe, FeSi and Cr₃Si lay about 0.1 to 0.2 eV per atom above measured ones, but those of Pt's alloys with Cr or Fe (CrPt₃, FePt, FePt₃ and Fe₃Pt) lay about as far below."], "caution": "Some of these results are doubtful; see the notes after them.", "structure": {"cell": {"a": 8.671, "c": 4.184}, "sites": [["La", "1a", 0, 0, 0], ["Co", "2c", "1/3", "2/3", 0], ["In", "3f", 0.5, 0, 0], ["In", "6m", 0.2066, 0.4132, 0.5]], "relaxed_in": "r²SCAN", "before_relaxation": {"source": "a guess, made by putting other elements into a known structure and scaling its cell", "space_group": "P6/mmm", "cell": {"a": 8.699, "c": 4.269}, "sites": [["La", "1a", 0, 0, 0], ["Co", "2c", "1/3", "2/3", 0], ["In", "3f", 0.5, 0, 0], ["In", "6m", 0.207, 0.414, 0.5]]}}, "values": {"formation_energy_eV_per_atom": -0.125, "energy_above_hull_meV_per_atom": 84, "cohesive_energy_eV_per_atom": 3.04, "band_gap_eV": 0.0, "states_at_fermi_level_per_eV_per_atom": 0.39, "unenhanced_sommerfeld_coefficient_mJ_per_K2_per_mol_of_atoms": 0.92, "density_g_per_cm3": 7.86, "volume_Å3_per_atom": 22.7, "magnetic_order": "antiferromagnetic", "kind_of_order_is_decided_in_this_method": false, "net_moment_μB_per_formula_unit": 0.0, "dimensions_of_bonding": 3, "is_polar": false, "nearest_neighbours_Å": {"Co–In": 2.5, "La–In": 3.74}, "neighbours": {"La": "12 In at 3.74 Å and 2 La at 4.18 Å", "Co": "9 In (3 at 2.50 and 6 at 2.83 Å) [tricapped trigonal prism]", "In1": "2 Co at 2.50 Å (180° apart) and 8 In at 3.08 Å", "In2": "2 Co at 2.83 Å, 8 In (4 at 3.08, 2 at 3.10 and 2 at 3.30 Å) and 2 La at 3.74 Å"}, "lowest_mixture_of_other_formulas": [{"formula": "LaIn6", "space_group": "P4/nbm", "share_of_atoms": 0.583, "formation_energy_eV_per_atom": -0.353, "structure_is_by_analogy": true}, {"formula": "CoIn3", "space_group": "P4_2/mnm", "share_of_atoms": 0.333, "formation_energy_eV_per_atom": -0.011, "structure_is_from": "the Materials Project"}, {"formula": "Co", "share_of_atoms": 0.083}], "energy_above_that_mixture_meV_per_atom": 84}, "notes_on_the_results": {"notes": ["The magnetic order is undecided, since the lowest states are too close to rank with confidence. DFT often gives a metal weak moments that the real one lacks, so this one's may not be real."]}, "run_times": {"relaxation_and_ground_state": ["The learned potential PET-OMat, first guess at the structure, which DFT may not use (12 atoms): 11 s on 4 vCPUs (Intel Xeon).", "r²SCAN single point, 7 runs (12 atoms): from 10 s (144 k-points, light settings) to 47 s (144 k-points, spin-polarised, light settings) on 4 vCPUs, summing to 2.8 min.", "r²SCAN single point, 9 runs (spin-polarised): from 11 s (12 atoms, 432 k-points) to 32 s (24 atoms, 6×6×6 k-mesh) on 16 vCPUs (AMD EPYC), summing to 2.8 min.", "r²SCAN relaxation (12 atoms, 225 k-points, spin-polarised, 5 steps): 15 s on 16 vCPUs (AMD EPYC).", "r²SCAN single point with band energies (24 atoms, 6×6×6 k-mesh, bands at 58 k-points, spin-polarised): 47 s on 16 vCPUs (AMD EPYC).", "Together these used 73 vCPU-minutes."]}}